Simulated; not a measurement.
{"fragment": "CCCCC", "formula": "C5", "face": "Al₃Ta(110)", "about": "Part of a survey of atoms and small clusters of C, B, Si and P, some with N or O, which a precursor or co-reactant might leave in the thermal atomic layer deposition of Al3Ta on itself. The slab was cut from the crystal at rev-vdW-DF2's lattice (a = 3.846, c = 8.550 Å), and is 8.1 Å thick, with its lowest 57% of atoms held and Al outermost. In rev-vdW-DF2 it had the lowest surface energy of 23 endings of 9 low-index faces that aren't polar, each in its smallest cell, at chemical potentials midway between those of the film's equilibria with its two neighbouring solids. In rev-vdW-DF2's tests of this slab with Cl, CO and an adatom, a finer k-mesh than the energies' moved an energy of adsorption by up to 0.01 eV (0.7%), a wider cell (where the site was the same) by 0.01 eV (0.6%), and more held layers by 0.04 eV (2.3%), where the percentages are of those energies' mean size.", "method": "Plane-wave PAW DFT. rev-vdW-DF2 made the structures and vibrations, from starts that learned potentials proposed, and r²SCAN+rVV10, optB88-vdW and RPBE are single points on those structures. optB88-vdW is close kin to rev-vdW-DF2, so their agreement shows little, and RPBE has no dispersion, so it binds large fragments too weakly. A star marks what is adsorbed. Each fragment is alone in its cell on a clean face, where a film that grows is crowded and rough. Energies are electronic, with no zero-point energy unless they say so. The slab is Al66Ta18, with its lowest 48 atoms held, in a cell of 1.40 nm² by 25 Å, with a dipole correction. Its k-mesh is 2×2 shifted for structures and 3×3 for energies, which are extrapolated from a Gaussian smearing of 0.2 eV. Each energy had a search for lower electronic states. rev-vdW-DF2's also tested for a magnet, and the other methods have spin only where it found one. Free molecules and solids were relaxed in rev-vdW-DF2 too, in cells and meshes of their own, and each method has one cutoff for them and the slab. Atoms count as bonded within 1.22 times the sum of their covalent radii plus 0.1 Å, and hollows of different stacking aren't told apart. Wavenumbers are with the slab held still, so by the reduced mass the stretch of a bond to one of its atoms is too low, by up to about half where that atom is much the lighter.", "search": "The learned potential PET-MAD relaxed 112 starts, which were made by docking it at random sites. It then tried 96 changes to the lowest. Another learned potential relaxed 144 more starts. DFT relaxed 5 of the proposed structures.", "known_errors": ["Against 9 binding energies of H, O and small molecules on Ru, Rh and Ir, derived from measurements, the mean absolute error was 0.33 eV (29% of the mean size) in rev-vdW-DF2, 0.49 (43%) in r²SCAN+rVV10, 0.33 (29%) in optB88-vdW and 0.29 (25%) in RPBE. In rev-vdW-DF2, all of them were too strong. RPBE's error is mostly that of NH₃ and two alkanes, which it binds too weakly or not at all. In rev-vdW-DF2, 7 differences between them of over 0.2 eV (0.61 on average) were 25% off, and 100% had the right sign. So rev-vdW-DF2 missed our pass mark (0.2 eV and 25%, with differences under 50% off and 85% right in sign). Trends between faces are barely tested. No measured case had a halogen, a precursor or a large ligand, or was on Mo or a compound.", "No measured case had B, Si, P, a bare cluster or a C–C scission, and the error in an energy of formation grows with each atom.", "A random 75 early fragments were searched again, about three times as hard and from another seed. In rev-vdW-DF2 that found a state over 0.1 eV lower (3% of a mean formation energy) in 6 of them, by at most 0.8 eV. The larger ones among them had had about 50 to 65 starts on PET-MAD, where later ones have 112."], "first_starts_that_became_something_else_on_PET-MAD": {"ring-C5*": 1, "cyclo[C(CC)CC]*": 1}, "formation_energy_eV": {"reaction": "5 CH4(g) → CCCCC* + 10 H2(g)", "rev-vdW-DF2": 9.33, "r²SCAN+rVV10": 10.43, "optB88-vdW": 9.22, "RPBE": 10.82, "range": "1.60 eV, 16% of their mean size (1.21 eV without RPBE)", "signs": "agree"}, "formation_energy_per_atom_eV": {"rev-vdW-DF2": 1.87, "r²SCAN+rVV10": 2.09, "optB88-vdW": 1.84, "RPBE": 2.16}, "in_rev-vdW-DF2": {"bonded": "C to 2 Al and 1 Ta; C to 1 Al and 1 Ta; C to 1 Al; C to 2 Al; C to 3 Al and 1 Ta", "bonds_to_the_slab_Å": {"C1–Al(s)": [1.94, 2.07], "C1–Ta(s)": [2.47], "C2–Al(s)": [2.32], "C2–Ta(s)": [2.56], "C3–Al(s)": [2.04], "C4–Al(s)": [2.02, 2.52], "C5–Al(s)": [2.04, 2.17, 2.34], "C5–Ta(s)": [2.11]}, "own_bonds_Å": {"C1–C2": 1.32, "C2–C3": 1.38, "C3–C4": 1.39, "C4–C5": 1.42}, "bader_charge_e": -4.4, "bader_charges_e": {"C1": -1.21, "C2": -0.5, "C3": -0.48, "C4": -0.62, "C5": -1.59}, "work_function_eV": {"clean": 4.01, "with_it": 4.33}, "d_band_centre_of_the_bonded_atoms_when_clean_eV": 0.47, "largest_move_of_a_slab_atom_Å": 0.35, "poses_and_their_eV_above_it_on_the_structures_mesh": [["C to 2 Al and 1 Ta; C to 1 Al and 1 Ta; C to 1 Al; C to 2 Al; C to 3 Al and 1 Ta", 0.0], ["C to 2 Al and 1 Ta; C to 1 Al and 1 Ta (×2); C to 2 Al; C to 3 Al and 1 Ta", 0.16], ["C to 2 Al; C to 1 Al; C to 2 Al and 1 Ta", 0.23], ["C to 2 Al (×2); C to 1 Al; C to 1 Al and 1 Ta; C to 2 Al and 1 Ta", 0.23]], "structure_Å": "C1 0.00 0.00 0.94; C2 0.95 -0.89 1.12; C3 1.82 -1.90 1.47; C4 3.18 -1.98 1.14; C5 3.94 -1.17 0.25; Ta(s) -0.02 -1.16 -1.24; Al(s) -1.42 1.01 0.11; Al(s) 1.52 1.07 0.02; Al(s) 1.35 -3.42 0.19; Al(s) 4.21 -3.49 0.29; Ta(s) 5.46 -1.17 -1.21; Al(s) 2.65 -1.10 -1.33; Al(s) 4.17 0.99 0.11"}, "run_times": ["a search for a fragment's poses with the learned potential PET-MAD (89 atoms): 985 s on 16 vCPUs (Intel Xeon).", "relaxations with a learned potential, and not DFT (89 atoms): 10 s on one shared H100.", "rev-vdW-DF2 relaxation of a slab, 6 runs (84 to 89 atoms): 35 to 304 s each on 16 vCPUs (AMD EPYC, Intel Xeon).", "rev-vdW-DF2 single point on a slab, with a search for lower electronic states, 3 runs (84 to 89 atoms): 18 to 790 s each on 16 vCPUs (AMD EPYC, Intel Xeon).", "r²SCAN+rVV10 single point on a slab, with a search for lower electronic states, 2 runs (84 to 89 atoms): 112 to 126 s each on 16 vCPUs (AMD EPYC).", "optB88-vdW single point on a slab, with a search for lower electronic states, 2 runs (84 to 89 atoms): 29 to 85 s each on 16 vCPUs (AMD EPYC, Intel Xeon).", "RPBE single point on a slab, with a search for lower electronic states, 2 runs (84 to 89 atoms): 28 to 70 s each on 16 vCPUs (AMD EPYC, Intel Xeon).", "rev-vdW-DF2 force constants of an adsorbate by finite differences in the DFT code (89 atoms): 478 s on 16 vCPUs (AMD EPYC)."]}